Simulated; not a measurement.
{"formula": "Pt2CuB", "space_group": "Cmcm", "property": "Bader charges", "method": {"name": "r²SCAN, with Bader's analysis of the density", "program": "our DFT code", "known_error": "In our tests on over 100 crystals, our DFT code's and VASP's mean charges of an element differed by 0.01 e in the median, and by about 0.3 e at most, in perchlorates, where our DFT code's match a calculation with all the electrons."}, "notes": ["A Bader charge is not an oxidation state: in a salt it's usually smaller, and in an alloy it also counts how the atoms share the space.", "Our own script averages the atoms' charges, and gives any maximum of the density on a bond between two like atoms of a non-metal or metalloid to those atoms.", "Electrons between the atoms, as in an electride, count as an atom's unless the density has a maximum there.", "The values leave out spin–orbit coupling."], "structure": {"cell": {"a": 3.383, "b": 10.645, "c": 5.512}, "sites": [["Pt", "8f", 0, 0.1419, -0.0014], ["Cu", "4c", 0, 0.5042, 0.25], ["B", "4c", 0, 0.2987, 0.25]], "relaxed_in": "r²SCAN", "starting_structure": "a calculated one from the Open Quantum Materials Database"}, "values": {"mean_charges_e": {"Pt": -0.35, "Cu": 0.35, "B": 0.35}, "mean_basin_volumes_Å3": {"Pt": 16.6, "Cu": 10.2, "B": 6.2}}, "ground_state": {"method": "r²SCAN", "program": "our DFT code", "energy_above_hull_meV_per_atom": 0, "magnetic_order": "none"}, "run_times": {"this_property": ["Our DFT code, r²SCAN single point with Bader charges (8 atoms, 900 k-points): 37 s on 4 vCPUs (AMD EPYC)."]}}